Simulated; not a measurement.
{"title": "Selective deposition: HfCl₄ [hafnium tetrachloride] on a layer of the inhibitor SiMe₃(NMe₂) [(dimethylamino)trimethylsilane] on bare tetragonal W₂N(001), of the β-Mo₂N type", "layer": {"each_molecule_binds_by": "SiMe₃(NMe₂) → SiC₅H₁₄N* + ½ H₂", "molecules_in_the_full_cell": 3, "molecules_per_nm2": 2.0, "note": "The layer is taken as given here, whether or not it would form and last at a process's temperature."}, "notation": "A star marks what is bound to the surface, and an inhibitor's group is written as its formula in square brackets.", "series": [{"series": "Selective deposition: HfCl₄ [hafnium tetrachloride] on a layer of SiMe₃(NMe₂) [(dimethylamino)trimethylsilane] on each surface", "what_changes": "the surface"}, {"series": "Selective deposition: each precursor on a layer of SiMe₃(NMe₂) [(dimethylamino)trimethylsilane] on bare tetragonal W₂N(001), of the β-Mo₂N type", "what_changes": "the precursor"}, {"series": "Selective deposition: HfCl₄ [hafnium tetrachloride] on a layer of each inhibitor on bare tetragonal W₂N(001), of the β-Mo₂N type", "what_changes": "the inhibitor"}], "method": {"slab": "The slab was cut from the bulk crystal, with 4 atomic layers. The lowest 2 are held at the bulk's places. The best arrangements from annealing with the learned potential PET-MAD-S were at most 0.01 eV lower in DFT. Learned potentials proposed the layer's packing. For this record DFT relaxed all but the 48 held atoms of the slab's 159 (W₆₄Si₃C₁₅H₄₂N₃₅), in a periodic cell of 12.10 by 12.10 Å at 90° (1.46 nm²) that is 27.5 Å high. Those atoms and that height are the full layer's.", "dft": "Plane-wave PAW DFT, with a cutoff of 510 eV (around which the plane waves fade out), a 2×2 mesh of k-points shifted from Γ by 0.5 and 0.5 of a step, Gaussian smearing of 0.2 eV and a dipole correction. Each gas is one molecule in a box, at the same cutoff. Structures were converged on r²SCAN+rVV10's own forces, to 0.05 eV/Å, or at worst 0.1, unless a doubt says otherwise, by our optimiser, in which a learned potential only chooses the next point. Each energy is then a single point with a search for lower electronic states, magnetic ones included. The values in optB88-vdW and rev-vdW-DF2 are such single points on r²SCAN+rVV10's structures, and not those methods' own minima or saddles.", "search": "The structures were proposed by the potential PET-MAD (PET-MAD-S 1.6, learned from r²SCAN without spin), with D3(BJ) added. For binding, the whole precursor was dropped on the layer from up to 32 starts, and the lowest were briefly annealed with the layer. A reaction's own start counts as bound too, unless the potential's way in to it has a hump that would hinder it. A lower start behind such a hump is noted, or listed as a reaction if it binds by over 1.8 eV. Each search's energies count from the lowest, in DFT, of a few forms of the layer alone, among them any lower one that it had itself made. These reactions were searched, unless a note says otherwise: the sort that is fastest on the clean face and up to two others, at the roomiest places that the layer leaves, and the likeliest of a few sorts of attack on the inhibitor. For each, the precursor was lowered into the layer from up to 32 starts, held with its bonds half made, and annealed. The lowest structures were climbed to saddles, or scanned along those bonds. Where the top was low, the precursor was also drawn back out by stages, to look for a higher point on its way in. DFT then converged the best path's top and its products, but didn't follow the path between them. A saddle has a negative curvature in DFT along the reacting bonds, and may have soft unstable motions besides. Where none was reached, the top is a structure that springs held, without the springs' energy, which can lie above or below the true saddle. Where the way in has a top too, the values are for the one whose free energy at 500 K is estimated to be higher, and each rate takes whichever is higher by its own method and temperature. A second learned potential also annealed some of the best structures, and its structure is used where DFT found that clearly lower. A lower pose or path, or another reaction altogether, may exist.", "warnings": "The optimiser's points go through the program's interface for dynamics, which can warn of a trajectory's energy whenever the search jumps to an unrelated structure. A real change of electronic state at a given structure shows against its single point, and is then listed as a doubt.", "states": "All of these are r²SCAN+rVV10's, unless a key names another method. An atom's number is its place in the cell, and a bonded neighbour is any atom within about 1.3 times the sum of the covalent radii, which at a saddle can be a mere contact. Energies count from the surface before the step, with any arriving gas far away. Atoms' moments are Hirshfeld's. The dipole is the whole cell's, and is positive where its positive end is on top. The room above a site is the mean distance to the inhibitors' nearest heavy atom from points 1.5, 3 and 4.5 Å above it, each counted up to 6 Å. Positions are those of the precursor and the atoms that hold it, with the vacuum along +z.", "rates": "Rates are by transition-state theory, from each named method's energies on r²SCAN+rVV10's structures, with a value for each temperature. The spread is the range of the methods' logarithms. rev-vdW-DF2 and optB88-vdW are close kin, so their agreement shows little. Gases are ideal, with their translation, rigid rotation, symmetry number and spin. Vibrations from the clean face are r²SCAN+rVV10's harmonic ones for the same sort of state without the inhibitor, so they leave out any entropy that crowding takes. Estimated vibrations come from a rule of ours, which turns a gas's rigid motions into soft vibrations and is fitted to calculated ones, so their prefactors are only typical ones. On 919 calculated states, most of them outside that fit, it misses the free energy's thermal part by 12% on average (about 13-fold in a rate at 280 °C), and by far more with bulky ligands, so it's shifted to match a like calculated state where there is one. Every site is taken to cover 0.2 nm², to match the calculated one, to ignore its neighbours and to trap each molecule that strikes it while it's empty. Desorption follows from that by detailed balance. “At once” marks a constant over kT/h, about 10¹³ s⁻¹, where this theory fails and no spread is given. A reaction's rate is how fast an unreacted site is converted for good, if that were its only reaction. A product can fall back until its by-product leaves, or until a further step uses it up, which is assumed to take a second. Only the time that a site spends unreacted is counted, so a rate can exceed that step's. The rate includes the wait for a molecule, so it can't exceed the collisions, and methods that all reach that limit may still differ on the barrier. Tunnelling, other conformers and a weakly bound molecule's free gliding are left out, so the spread isn't the whole error. These are single steps on an ideal face, and not rates of growth."}, "known_errors": ["This method's transition states missed our check against measurements: r²SCAN+rVV10 put 18 of 19, mostly of small molecules on silicon and metals, lower against the gas than experiments do, and was off by 0.38 eV on average (76% of their mean size, or 3.7 decades in a rate at 250 °C), and rev-vdW-DF2 by 0.30 eV (59%). A second check judged r²SCAN+rVV10's mean errors by pass marks that we fixed beforehand. Its measurements are mostly of small molecules, and its desorptions mostly of weakly bound ones, near 200 K. The 55 free-energy barriers to desorption from metals were 22% off, mostly too high, which passes, but is no better than guessing one value for all (rev-vdW-DF2 was 30% off, mostly too low, and misses). Without Au and Ag r²SCAN+rVV10's error is 32%, which would miss. The 31 on bare oxides and graphite were 18% off, which passes (rev-vdW-DF2 was 29% off, and misses). The 20 prefactors of desorption were 1.5 decades off, mostly too high, which only just passes, but is no better than guessing one value for all. The 16 free-energy barriers to a first reaction on metals were 26% off, mostly too low, which misses (rev-vdW-DF2 was 26% off, mostly too low, and misses). The 14 free-energy barriers to a layer's decomposition on metals were 51% off, mostly too high, which misses, and is no better than guessing one value for all (rev-vdW-DF2 was 50% off, and misses). The worst was four times too high, in a perfect layer that left its fragments no free site, and 3 more layers gave no value. The 10 chances that a precursor reacts at a collision were 4.2 decades off, too high in 8, which misses, and is no better than guessing one value for all (rev-vdW-DF2 was 4.0 decades off, too high in 8, and misses). About half of those references are our estimates from the dose that saturates a face, whereas the calculation is for its best site. The 12 chances that H₂ or CH₄ reacts at a collision with a metal were 1.6 decades off, too high in 12, which passes (rev-vdW-DF2 was 1.0 decades off, too high in 10, and passes). The 43 full layers' densities were 27% off, which misses. On metals the outcome was right for 42 of 43 molecules that react on heating, and 18 of 27 that leave whole, which misses. Another 5 of its slowest cases hadn't ended. No rate was checked for a precursor of Mo, Ru or Hf, on a native oxide, or for any precursor on a layer.", "The layer is one packing in a small periodic cell, on an ideal slab, and a missing molecule repeats in every cell. A real layer has a range of gaps, and boundaries and dirt, and can spread aside to make room. A co-reactant can also change it, as by hydrolysing a silane's remaining ligands. So these numbers don't say whether a real film grows. No barrier in a layer has been checked against a measurement.", "Forty cases on layers were searched again, from another seed and with twice the effort. In r²SCAN+rVV10, 76 bound states moved by 0.06 eV on average (5% of the binding), and three were lower by 0.2 to 0.9 eV. 126 reactions' tops moved by 0.15 eV (13% of their mean distance from the gas's level): 12 were lower by 0.2 to 1.3 eV, and 14 higher by 0.2 to 1.0. So the fastest rate at 250 °C moved over a hundredfold on 17 of 75 faces. Both searches share their potentials and their rules for sites, and can miss the same path.", "Outside the rates, energies are electronic ones, extrapolated to no smearing, with no zero-point, thermal or entropy terms and no spin–orbit coupling. They hold for this slab and coverage, and the slab's size wasn't varied for this case.", "These are calculated steps on ideal slabs, and no forecast of whether or where a film grows, even where the methods agree. A rule that we built on such steps called 22 of 50 published cases of selective deposition rightly (44%), where always saying “no selectivity” gets 25.", "The W₂N(001) slab isn't in its lowest form. The values here count from the slab as it was prepared, unless they say otherwise."], "doubts": ["This ordered crystal is a model of the cubic phase, whose N atoms are disordered."], "on_the_layer_with_one_molecule_missing": {"doubts": ["Some of these results are doubtful; see the notes after them."], "the_layer_alone": {"room_above_the_roomiest_site_Å": 3.8, "moments_muB": {"cell": 0.4}, "work_function_eV": 2.75, "dipole_e_Å": 1.33}, "binding": {"doubts": ["Some of these results are doubtful; see the notes after them."], "value": {"quantity": "adsorption energy of the whole precursor, which is negative where it binds", "eV": {"r²SCAN+rVV10": -3.76, "optB88-vdW": -3.14, "rev-vdW-DF2": -3.12}, "agreement": "The slab's 3 methods with dispersion agree on the sign, and span 0.64 eV, or 17% of r²SCAN+rVV10's value."}, "held_by": "bonding of its Hf to the face's W and bonding of its Cl to the face's W", "shortest_distances_Å": {"its Cl to the face's W": 2.48, "its Hf to the face's W": 3.0}, "height_of_its_Hf_above_the_undisturbed_layer's_highest_heavy_atom_Å": -2.7, "bader_charge_of_the_bound_molecule_e": -0.73, "notes": ["In optB88-vdW the atoms' moments differ much from r²SCAN+rVV10's in the bound precursor and the layer alone.", "In rev-vdW-DF2 the atoms' moments differ much from r²SCAN+rVV10's in the bound precursor and the layer alone."], "notes_on_the_results": {"doubts": ["The program warned of the electronic state or energy of the bound precursor (unconfirmed state)."]}}, "reactions": [{"sort": "scission of its Hf–Cl bond", "equation": "HfCl₄ → HfCl₃* + Cl*", "outcome": "DFT converged a saddle, which in the learned potential leads from the whole precursor to the products. On the way in between the inhibitors, the potential found no hump that lay above both its own top of the reaction and a level 1.1 eV under the gas.", "doubts": ["Some of these results are doubtful; see the notes after them."], "values": [{"quantity": "energy of the saddle, from the layer and the gas apart", "eV": {"r²SCAN+rVV10": -3.43, "optB88-vdW": -2.8, "rev-vdW-DF2": -2.77}, "agreement": "The slab's 3 methods with dispersion agree on the sign, and span 0.66 eV, or 19% of r²SCAN+rVV10's value."}, {"quantity": "barrier, from the bound precursor to the saddle", "eV": {"r²SCAN+rVV10": 0.33, "optB88-vdW": 0.34, "rev-vdW-DF2": 0.35}, "agreement": "The slab's 3 methods with dispersion span 0.02 eV, or 6% of r²SCAN+rVV10's value."}, {"quantity": "that top less the same reaction's on the clean face, each from its own reactants apart, in its own cell and at its own best site, which needn't be the same one", "eV": {"r²SCAN+rVV10": 0.5, "optB88-vdW": 0.35, "rev-vdW-DF2": 0.4}, "agreement": "The slab's 3 methods with dispersion agree on the sign, and span 0.15 eV, or 30% of r²SCAN+rVV10's value."}, {"quantity": "reaction energy with all the products on the surface, from the layer and the gas apart", "eV": {"r²SCAN+rVV10": -3.5, "optB88-vdW": -2.88, "rev-vdW-DF2": -2.84}, "agreement": "The slab's 3 methods with dispersion agree on the sign, and span 0.66 eV, or 19% of r²SCAN+rVV10's value."}], "notes": ["In optB88-vdW the atoms' moments differ much from r²SCAN+rVV10's in the reaction's top, the products on the surface and the layer alone.", "In rev-vdW-DF2 the atoms' moments differ much from r²SCAN+rVV10's in the reaction's top, the products on the surface and the layer alone."], "states": [{"state": "the reaction's top", "energy_eV": -3.43, "lengths_Å": {"Hf139–Cl142": 3.07, "Hf139–W90": 2.95, "Cl142–W95": 2.83}, "height_of_its_Hf_above_the_undisturbed_layer's_highest_heavy_atom_Å": -2.8, "bonded_neighbours_Å": {"W90": "N61 2.07, N85 2.12, N86 2.26, Cl143 2.49", "W95": "N62 2.03, N83 2.13, N86 2.20, Cl142 2.83", "Hf139": "Cl141 2.41, Cl143 2.44, Cl140 2.46, Cl142 3.07, W93 2.98", "Cl142": "W77 2.52, W95 2.83, Hf139 3.07"}, "bader_charges_e": {"W90": 0.99, "W95": 1.08, "Hf139": 1.88, "Cl142": -0.67}, "moments_muB": {"cell": 0.16, "W90": 0.0, "W95": 0.01, "Hf139": 0.0, "Cl142": 0.0}, "work_function_eV": 3.42, "dipole_e_Å": 0.79}, {"state": "the products on the surface", "energy_eV": -3.5, "lengths_Å": {"Hf139–Cl142": 3.57, "Hf139–W90": 2.94, "Cl142–W95": 2.51}, "height_of_its_Hf_above_the_undisturbed_layer's_highest_heavy_atom_Å": -2.8, "bonded_neighbours_Å": {"W95": "N62 2.05, N83 2.10, N86 2.25, Cl142 2.51", "Hf139": "Cl141 2.40, Cl143 2.44, Cl140 2.46, W93 2.96, W77 2.99", "Cl142": "W95 2.51, W77 2.65"}, "bader_charges_e": {"W90": 0.98, "W95": 1.16, "Hf139": 1.84, "Cl142": -0.66}, "moments_muB": {"cell": 0.13, "W90": 0.0, "W95": 0.01, "Hf139": 0.0, "Cl142": 0.0}, "work_function_eV": 3.36, "dipole_e_Å": 0.84}], "positions_Å": {"the reaction's top": "N61 7.58 1.53 10.06; N62 10.58 4.53 10.06; W76 7.59 -1.54 12.06; W77 10.56 1.57 12.00; N83 12.13 6.05 12.35; N85 5.94 -0.02 12.34; N86 9.01 3.07 12.04; W90 7.48 1.42 12.13; W93 10.55 -1.42 12.12; W95 10.65 4.55 12.10; Hf139 9.14 0.15 14.22; Cl140 7.52 -1.67 14.58; Cl141 9.95 0.27 16.48; Cl142 10.85 2.70 14.23; Cl143 7.41 1.83 14.58"}, "notes_on_the_results": {"doubts": ["The program warned of the electronic state or energy of the reaction's top (unconfirmed state).", "The program warned of the electronic state or energy of the products on the surface (unconfirmed state)."]}}], "not_searched": ["No further reaction was searched, since in the learned potential the precursor reacts freely with the face itself."], "note_on_the_rates": "The bound precursor hardly leaves at these temperatures, so its metal is taken up however slowly it then reacts.", "rates": {"celsius": [150, 250, 350], "gas_pressure_Pa": 10, "log10_collisions_with_a_site_per_second": [4.2, 4.1, 4.1], "the_whole_molecule": {"vibrations": "estimated", "entropy_of_adsorption_J_per_mol_K_at_250_C_and_1_bar": -205, "desorption": {"log10_prefactor_per_second_at_250_C": 18.6, "log10_rate_constant_per_second": {"r²SCAN+rVV10": [-25.5, -17.1, -11.3], "rev-vdW-DF2": [-17.9, -10.9, -6.2], "optB88-vdW": [-18.0, -11.0, -6.3], "spread": [7.6, 6.2, 5.1]}}, "log10_share_of_sites_taken_if_it_did_not_react": {"r²SCAN+rVV10": [0.0, 0.0, 0.0], "rev-vdW-DF2": [0.0, 0.0, 0.0], "optB88-vdW": [0.0, 0.0, 0.0], "spread": [0.0, 0.0, 0.0]}}, "reactions": [{"equation": "HfCl₄ → HfCl₃* + Cl*", "note": "By r²SCAN+rVV10 at 150 °C its product mostly falls back, so its rate rests on the assumed further step, and would be higher if that is quicker, as when its parts move apart on the metal or one of them desorbs.", "vibrations": "from the clean face and estimated", "over_its_transition_state_from_the_bound_molecule": {"log10_prefactor_per_second_at_250_C": 13.1, "log10_rate_constant_per_second": {"r²SCAN+rVV10": [8.6, 9.5, 10.1], "rev-vdW-DF2": [8.4, 9.3, 9.9], "optB88-vdW": [8.5, 9.4, 10.0], "spread": [0.2, 0.2, 0.2]}}, "log10_reverse_rate_constant_per_second": {"r²SCAN+rVV10": [11.5, 11.7, 11.8], "rev-vdW-DF2": [11.4, 11.6, 11.7], "optB88-vdW": [11.4, 11.6, 11.7], "spread": [0.1, 0.1, 0.1]}, "log10_rate_of_first_reaching_its_product_per_site_per_second": {"r²SCAN+rVV10": [4.2, 4.1, 4.1], "rev-vdW-DF2": [4.2, 4.1, 4.1], "optB88-vdW": [4.2, 4.1, 4.1], "spread": [0.0, 0.0, 0.0]}, "log10_rate_per_site_per_second": {"r²SCAN+rVV10": [-2.9, -2.2, -1.7], "rev-vdW-DF2": [-3.1, -2.3, -1.8], "optB88-vdW": [-2.8, -2.2, -1.7], "spread": [0.3, 0.1, 0.1]}}]}, "notes_on_the_results": {"doubts": ["The program warned of the electronic state or energy of the layer alone (unconfirmed state)."]}}, "run_times": ["annealing of the layer with the learned potential PET-MAD and D3(BJ), 2 runs (138 to 159 atoms): 349 to 535 s each on 16 vCPUs (AMD EPYC).", "search for the precursor's poses on the layer with the learned potential PET-MAD and D3(BJ), 2 runs (143 to 164 atoms): 694 to 880 s each on 16 vCPUs (AMD EPYC, Intel Xeon).", "search for the precursor's reaction in the layer with the learned potential PET-MAD and D3(BJ), 2 runs (143 to 164 atoms): 2,178 to 2,847 s each on 16 vCPUs (AMD EPYC, Intel Xeon).", "r²SCAN+rVV10 relaxation of a molecule in the DFT code, with the learned potential PET-MAD choosing the steps (5 atoms): 25 s on 8 vCPUs (AMD EPYC).", "r²SCAN+rVV10 single point of a molecule in the DFT code, with a search for lower electronic states (5 atoms): 30 s on 8 vCPUs (AMD EPYC).", "r²SCAN+rVV10 relaxation, with the learned potential PET-MAD choosing the steps, 3 runs (164 atoms): 989 to 1,502 s each on 32 vCPUs (AMD EPYC).", "anneals by molecular dynamics, and relaxations with a learned potential, and not DFT, 5 runs (143 to 164 atoms): 58 to 207 s each on one shared H100.", "r²SCAN+rVV10 single point, with a search for lower electronic states, 4 runs (159 to 164 atoms): 2,001 to 5,604 s each on 32 vCPUs (AMD EPYC, Intel Xeon).", "r²SCAN+rVV10 relaxation, with the learned potential PET-MAD choosing the steps, 5 runs (138 to 159 atoms): 1,122 to 5,691 s each on 16 vCPUs (AMD EPYC, Intel Xeon).", "r²SCAN+rVV10 search for a saddle in the DFT code, with the learned potential PET-MAD choosing the steps, 2 runs (164 atoms): 7,988 to 11,625 s each on 32 vCPUs (Intel Xeon).", "rev-vdW-DF2 single point, with a search for lower electronic states, 4 runs (159 to 164 atoms): 252 to 402 s each on 32 vCPUs (AMD EPYC, Intel Xeon).", "optB88-vdW single point, with a search for lower electronic states, 4 runs (159 to 164 atoms): 202 to 900 s each on 32 vCPUs (AMD EPYC, Intel Xeon).", "rev-vdW-DF2 single point of a molecule in the DFT code, with a search for lower electronic states (5 atoms): 24 s on 8 vCPUs (AMD EPYC).", "optB88-vdW single point of a molecule in the DFT code, with a search for lower electronic states (5 atoms): 24 s on 8 vCPUs (AMD EPYC).", "r²SCAN+rVV10 single point, with a search for lower electronic states, 4 runs (138 to 143 atoms): 4,519 to 11,520 s each on 16 vCPUs (AMD EPYC, Intel Xeon).", "r²SCAN+rVV10 search for a saddle in the DFT code, with the learned potential PET-MAD choosing the steps, 2 runs (143 atoms): 1,667 to 8,162 s each on 16 vCPUs (AMD EPYC, Intel Xeon).", "rev-vdW-DF2 single point, with a search for lower electronic states, 4 runs (138 to 143 atoms): 1,246 to 1,820 s each on 16 vCPUs (Intel Xeon).", "optB88-vdW single point, with a search for lower electronic states, 4 runs (138 to 143 atoms): 589 to 2,300 s each on 16 vCPUs (AMD EPYC, Intel Xeon)."]}